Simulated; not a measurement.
{"formula": "GaN", "space_group": "P6_3mc", "property": "point defect", "of": {"defect": "Sn on Ga's site"}, "method": {"name": "r²SCAN supercell at one k-point, searched from several starting structures in PBEsol, corrected for its size, and set against HSE06's band edges, with the energies of the states that are stable or nearly so from a larger supercell of 140 atoms", "program": "VASP 6.6.1, with our DFT code for the band edges and the permittivity, and pydefect 0.10.1 for the correction", "known_error": "Twenty donors' levels were 0.15 eV from measured ones on average, but the seven deeper than 0.1 eV were 0.4 off and the worst 1.4; formation energies were 0.5 eV off for Schottky and Frenkel pairs, nearly all in halides, and a like calculation of neutral oxygen vacancies was 0.8 eV off; those tests had no larger supercell."}, "notes": ["Charges from +1 to −1 were calculated, in a supercell of 72 atoms whose images lie 9.5 Å apart. There, at one mean-value k-point, away from Γ, VASP relaxed eight defect structures with PBEsol, and then, with r²SCAN, the best at each charge that the defect held. A relaxation stops, often at its first step in the second functional, once it is predicted to gain under 4 meV more in the first or 8 meV in the second, and that gain is counted. One that runs out of steps may have up to 50 meV left. The size correction (after Kumagai and Oba) uses a static permittivity of 9.6 to 10.6 by axis.", "A DX centre isn't ruled out, since the search has missed that deep state of charge −1 in other such donors. Only the nearest neighbours are listed, so longer bonds may be left out. HSE06 often makes so wide a gap too narrow, by a few tenths of an eV or, in the widest, by over 2 eV, so levels may lie further from one edge or both than is given, and one just inside the true gap may be missed. The edges' error also passes into the formation energies of charged states, and of those with a shallow or localised carrier.", "The remaining notes are on the crystal's structure and ground state.", "The gap in r²SCAN is typically 20 to 30% too narrow, by our tests."], "values": {"host_band_gap_eV": 3.2, "stable_charges": [1, 0], "further_charges_may_be_stable": true, "transition_levels": [{"charges": "+1/0", "above_valence_band_eV": 3.17, "below_conduction_band_eV": 0.03, "kind": "shallow donor"}], "formation_energy_with_fermi_level_at_valence_band_top_eV": {"+1": -0.29, "0": 2.88}, "formation_energy_with_fermi_level_in_mid_gap_eV": 1.31, "growth_for_these_energies": {"favours_the_defect": "most", "chemical_potentials_from_elements_at_0_K_eV": {"Sn": 0.0, "Ga": -0.28}, "in_equilibrium_with": ["N₂ gas at 1000 K and 1 bar", "elemental Sn"]}}, "structure": {"cell": {"a": 3.183, "c": 5.183}, "sites": [["Ga", "2b", "1/3", "2/3", 0], ["N", "2b", "1/3", "2/3", 0.3768]], "relaxed_in": "r²SCAN", "starting_structure": "a calculated one from the Materials Project"}, "ground_state": {"method": "r²SCAN", "program": "our DFT code", "energy_above_hull_meV_per_atom": 0, "magnetic_order": "none"}, "notes_on_the_results": {"notes": ["Aligned by the mean electrostatic potential, HSE06's valence-band top lies 0.56 eV below r²SCAN's, and its conduction-band bottom 0.30 eV above r²SCAN's, whose gap is 2.34 eV with the supercell's settings. Unless it is said below, a deep level stays put while those edges move, so its depth changes by that edge's shift.", "With r²SCAN, VASP also relaxed the states that are stable or nearly so in a larger supercell, of 140 atoms whose images lie 12.2 Å apart, and corrected them likewise. That changed their energies by −0.03 eV at +1. The results include those changes, while the structures and any other state's energy are the first cell's. Counting from the valence-band top, the first cell alone gave (+1/0) shallow, about 0.027 eV from the conduction-band bottom by a hydrogen-like model.", "The level (+1/0) is shallow: no deeper state of its electron was found by a search that began in PBEsol, and a hydrogen-like model with a calculated band mass of 0.19 free-electron masses binds it by roughly 0.027 eV.", "At a charge of +1, it has 4 N at 2.03 Å, where Ga had 4 N at 1.95 Å.", "N₂ is taken as no richer than at 1000 K and 1 bar, and all else is at 0 K. With the Fermi level less than 0.29 eV above the valence-band top its energy is below zero, so it would form until it had pushed the Fermi level back."]}, "run_times": {"this_property": ["Our DFT code, r²SCAN single point (4 atoms, 245 k-points): 5 s on 4 vCPUs (AMD EPYC).", "Our DFT code, HSE06 single point (4 atoms, 245 k-points): 9 s on 16 vCPUs (AMD EPYC).", "Our DFT code, r²SCAN single point with band energies (4 atoms, 486 k-points, bands at 4 k-points): 3 s on 4 vCPUs (AMD EPYC).", "Our DFT code, r²SCAN DFPT Γ-point phonons, permittivity and Born charges with their ground state (4 atoms, 486 k-points, 486-point k-mesh for the density and further k-points of its own for the field's response): 17 s on 4 vCPUs (AMD EPYC).", "pydefect, finite-size charge corrections, 9 runs: 2 s each on 4 vCPUs (AMD EPYC), summing to 18 s.", "Its runs, timed or not, include those on the perfect crystal, and any on an element, but not those behind its hull of competing phases."]}}